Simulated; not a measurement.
{"fragment": "AlH3Cl", "formula": "AlH3Cl", "face": "Al₃Ta(110)", "about": "Part of a network of reactions for the thermal atomic layer deposition of Al3Ta on itself. The slab was cut from the crystal at rev-vdW-DF2's lattice (a = 3.846, c = 8.550 Å), and is 8.1 Å thick, with its lowest 57% of atoms held and Al outermost. In rev-vdW-DF2 it had the lowest surface energy of 23 endings of 9 low-index faces that aren't polar, each in its smallest cell, at chemical potentials midway between those of the film's equilibria with its two neighbouring solids. In rev-vdW-DF2's tests of this slab with Cl, CO and an adatom, a finer k-mesh than the energies' moved an energy of adsorption by up to 0.01 eV (0.7%), a wider cell (where the site was the same) by 0.01 eV (0.6%), and more held layers by 0.04 eV (2.3%), where the percentages are of those energies' mean size.", "method": "Plane-wave PAW DFT. rev-vdW-DF2 made the structures and vibrations, from starts that learned potentials proposed, and r²SCAN+rVV10, optB88-vdW and RPBE are single points on those structures. optB88-vdW is close kin to rev-vdW-DF2, so their agreement shows little, and RPBE has no dispersion, so it binds large fragments too weakly. A star marks what is adsorbed. Each fragment is alone in its cell on a clean face, where a film that grows is crowded and rough. Energies are electronic, with no zero-point energy unless they say so. The slab is Al66Ta18, with its lowest 48 atoms held, in a cell of 1.40 nm² by 25 Å, with a dipole correction. Its k-mesh is 2×2 shifted for structures and 3×3 for energies, which are extrapolated from a Gaussian smearing of 0.2 eV. Each energy had a search for lower electronic states. rev-vdW-DF2's also tested for a magnet, and the other methods have spin only where it found one. Free molecules and solids were relaxed in rev-vdW-DF2 too, in cells and meshes of their own, and each method has one cutoff for them and the slab. Atoms count as bonded within 1.22 times the sum of their covalent radii plus 0.1 Å, and hollows of different stacking aren't told apart. Wavenumbers are with the slab held still, so by the reduced mass the stretch of a bond to one of its atoms is too low, by up to about half where that atom is much the lighter.", "search": "The learned potential PET-MAD relaxed 40 starts, which were made by docking it at random sites. It then tried 16 changes to the lowest. Another learned potential relaxed 96 more starts. DFT relaxed 3 of the proposed structures.", "known_errors": ["Against 9 binding energies of H, O and small molecules on Ru, Rh and Ir, derived from measurements, the mean absolute error was 0.33 eV (29% of the mean size) in rev-vdW-DF2, 0.49 (43%) in r²SCAN+rVV10, 0.33 (29%) in optB88-vdW and 0.29 (25%) in RPBE. In rev-vdW-DF2, all of them were too strong. RPBE's error is mostly that of NH₃ and two alkanes, which it binds too weakly or not at all. In rev-vdW-DF2, 7 differences between them of over 0.2 eV (0.61 on average) were 25% off, and 100% had the right sign. So rev-vdW-DF2 missed our pass mark (0.2 eV and 25%, with differences under 50% off and 85% right in sign). Trends between faces are barely tested. No measured case had a halogen, a precursor or a large ligand, or was on Mo or a compound.", "In all 26 whole reactions that were checked against tabulated enthalpies (of metal halides, carbonyls and RuO₄), all four methods put the way from the gaseous precursor to the film too far uphill, by a mean 1.6 to 1.9 eV a molecule (47% to 57% of the mean size). Their spread doesn't show this error, and how it's shared among the steps is unknown.", "A random 75 early fragments were searched again, about three times as hard and from another seed. In rev-vdW-DF2 that found a state over 0.1 eV lower (3% of a mean formation energy) in 6 of them, by at most 0.8 eV. The larger ones among them had had about 50 to 65 starts on PET-MAD, where later ones have 112."], "first_starts_that_became_something_else_on_PET-MAD": {"AlH2Cl* + H*": 11, "AlH3* + Cl*": 3, "AlHCl* + H2*": 1, "AlHCl* + 2 H*": 1}, "formation_energy_eV": {"reaction": "Al(solid) + HCl(g) + H2(g) → AlH3Cl*", "rev-vdW-DF2": -2.35, "r²SCAN+rVV10": -2.52, "optB88-vdW": -2.5, "RPBE": -1.72, "range": "0.80 eV, 35% of their mean size (0.17 eV without RPBE)", "signs": "agree"}, "in_rev-vdW-DF2": {"bonded": "Al to 4 Al and 1 Ta; Cl to 1 Al; H to 1 Al (×3)", "bonds_to_the_slab_Å": {"Al1–Al(s)": [2.69, 2.75, 2.78, 2.94], "Al1–Ta(s)": [2.72], "Cl2–Al(s)": [2.46], "H3–Al(s)": [1.74], "H4–Al(s)": [1.78], "H5–Al(s)": [1.84]}, "own_bonds_Å": {"Al1–Cl2": 2.33, "Al1–H3": 1.87, "Al1–H4": 1.85, "Al1–H5": 1.76}, "bader_charge_e": -1.49, "bader_charges_e": {"Al1": 1.8, "Cl2": -0.86, "H3": -0.81, "H4": -0.8, "H5": -0.81}, "work_function_eV": {"clean": 4.01, "with_it": 4.34}, "d_band_centre_of_the_bonded_atoms_when_clean_eV": 0.47, "largest_move_of_a_slab_atom_Å": 0.18, "wavenumbers_cm-1": "86 100 167 230 247 340 533 618 737 817 946 1040 1207 1254 1306", "poses_and_their_eV_above_it_on_the_structures_mesh": [["Al to 4 Al and 1 Ta; Cl to 1 Al; H to 1 Al (×3)", 0.0], ["Al to 2 Al and 1 Ta; H to 1 Al (×2); H to 1 Al and 1 Ta", 0.35], ["Al to 2 Al and 1 Ta; Cl to 1 Al; H to 1 Al and 1 Ta; H to 1 Al", 0.4]], "structure_Å": "Al1 0.00 0.00 1.36; Cl2 1.49 -1.45 2.42; H3 1.19 1.39 1.75; H4 -1.23 -1.33 1.72; H5 -1.17 1.24 1.78; Ta(s) 0.10 -0.11 -1.35; Al(s) -1.32 1.97 0.09; Al(s) 1.49 -2.19 0.07; Al(s) 1.48 1.97 0.13; Al(s) -1.30 -2.13 0.13"}, "run_times": ["a search for a fragment's poses with the learned potential PET-MAD (89 atoms): 196 s on 16 vCPUs (Intel Xeon).", "relaxations with a learned potential, and not DFT (89 atoms): 15 s on one shared H100.", "rev-vdW-DF2 relaxation of a slab, 4 runs (84 to 89 atoms): 35 to 86 s each on 16 vCPUs (AMD EPYC).", "rev-vdW-DF2 single point on a slab, with a search for lower electronic states, 3 runs (84 to 89 atoms): 18 to 840 s each on 16 vCPUs (AMD EPYC, Intel Xeon).", "r²SCAN+rVV10 single point on a slab, with a search for lower electronic states, 2 runs (84 to 89 atoms): 126 to 313 s each on 16 vCPUs (AMD EPYC, Intel Xeon).", "optB88-vdW single point on a slab, with a search for lower electronic states, 2 runs (84 to 89 atoms): 29 to 101 s each on 16 vCPUs (AMD EPYC, Intel Xeon).", "RPBE single point on a slab, with a search for lower electronic states, 2 runs (84 to 89 atoms): 28 to 56 s each on 16 vCPUs (AMD EPYC).", "rev-vdW-DF2 force constants of an adsorbate by finite differences in the DFT code (89 atoms): 1,630 s on 16 vCPUs (Intel Xeon)."]}